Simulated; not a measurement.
{"formula": "Na2PbP2O7", "space_group": "P-1", "property": "orbital make-up of the electronic states", "method": {"name": "r²SCAN, with Löwdin's projections of the states", "program": "our DFT code", "known_error": "In our tests on 61 crystals, our DFT code and VASP agreed within 0.05 eV on a centre and 1 point on a share nine times in ten, but another choice of orbitals often changes a share by 10 to 60% of itself, and typically moves a centre by 0.1 eV, or by 0.3 for an early metal's d and 0.7 for a metal's p."}, "notes": ["Our DFT code projects the states on free atoms' orbitals, made orthogonal by Löwdin's method, and our own script averages over energy, so counts and shares are approximate.", "A shell's centre is the mean energy of the middle 80% of its filled states, over all its element's atoms, and its marks are the means around their 10% and 90% points. Its count includes its share of the bonds, so a formally empty shell has one too.", "What a shell has below the lowest energy that is counted, as in the 2s bands of N, O and F, is left out, so its count can be short.", "Energies are from the valence-band top, and states are counted down to −12 eV, or −17 for Pb 6s. A shell may have gaps between its marks, so its centre is a mean and needn't be a level. Weight in a distant band can pull a mark far out, and the centre too.", "The shares of the highest filled and the lowest empty state are means over any states that are degenerate with them. Those within 0.3 eV can differ, since a flatter band nearby can outweigh that state.", "The rest of the states lies in shells that aren't named, such as most elements' outer s, or in no orbital, as between the atoms. Most metals' empty p shells aren't projected on, so their neighbours' counts and shares take in part of that weight.", "These states are calculated without spin–orbit coupling, which would split Pb 6p.", "The remaining notes are on the crystal's structure and ground state.", "The gap in r²SCAN is typically 20 to 30% too narrow, by our tests.", "With spin–orbit coupling a gap in r²SCAN is usually too narrow, so it needn't be nearer the real one than the gap without."], "values": {"filled_shells": {"Pb 6s": {"electrons_per_atom": 1.8, "centre_eV": -4.91, "lower_mark_eV": -7.9, "upper_mark_eV": -0.3}, "Pb 6p": {"electrons_per_atom": 0.9, "centre_eV": -3.4, "lower_mark_eV": -6.3, "upper_mark_eV": -0.9}, "P 3p": {"electrons_per_atom": 1.1, "centre_eV": -5.11, "lower_mark_eV": -8.7, "upper_mark_eV": -2.6}, "O 2p": {"electrons_per_atom": 5.0, "centre_eV": -2.77, "lower_mark_eV": -6.3, "upper_mark_eV": -0.6}}, "shares_within_0.3_eV_of_the_valence_band_top_percent": {"O 2p": 79, "Pb 6s": 15, "Pb 6p": 3, "the rest": 2}, "shares_within_0.3_eV_of_the_conduction_band_bottom_percent": {"Pb 6p": 71, "O 2p": 10, "P 3p": 1, "the rest": 18}, "shares_of_the_highest_filled_state_percent": {"O 2p": 73, "Pb 6s": 21, "Pb 6p": 4, "P 3p": 1, "the rest": 2}, "shares_of_the_lowest_empty_state_percent": {"Pb 6p": 72, "O 2p": 9, "P 3p": 1, "the rest": 18}}, "structure": {"cell": {"a": 5.502, "b": 6.915, "c": 9.371, "alpha": 105.9, "beta": 96.77, "gamma": 108.7}, "sites": [["Na", "2i", 0.0909, 0.2856, 0.4927], ["Na", "2i", 0.3488, 0.6325, 0.2711], ["Pb", "2i", 0.1378, 0.1306, 0.8732], ["P", "2i", 0.2512, 0.6374, 0.8589], ["P", "2i", 0.4776, 0.8602, 0.6577], ["O", "2i", 0.0143, 0.6941, 0.8168], ["O", "2i", 0.2163, 0.4076, 0.7605], ["O", "2i", 0.2357, 0.0258, 0.342], ["O", "2i", 0.3257, 0.0134, 0.6748], ["O", "2i", 0.332, 0.6553, 0.5241], ["O", "2i", 0.3441, 0.6793, 0.027], ["O", "2i", 0.4962, 0.7978, 0.8137]], "relaxed_in": "r²SCAN", "starting_structure": "a measured one from the Crystallography Open Database"}, "ground_state": {"method": "r²SCAN", "program": "our DFT code", "energy_above_hull_meV_per_atom": 0, "magnetic_order": "none"}, "run_times": {"this_property": ["Our DFT code, r²SCAN single point with density of states (24 atoms, 60 k-points, 693-point k-mesh for the density of states): 65 s on 16 vCPUs (AMD EPYC)."]}}